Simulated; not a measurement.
{"formula": "AgMnVO4", "space_group": "Pnma", "property": "effective masses", "method": {"name": "r²SCAN+U without spin–orbit coupling or phonons, as the bare bands' conductivity masses, averaged over each edge's carriers at 300 K", "program": "The DFT code and BoltzTraP2 26.3.1"}, "notes": ["A carrier's mass is the harmonic mean over directions.", "The distance to the next band is the least at one k-point, among the states within 0.1 eV of the edge.", "The moments are held in their order, which a real crystal may have lost at 300 K. Another order, even of nearly the same energy, can halve or double a heavy mass.", "Values are capped at 50 mₑ. A heavier mass is only rough, and the interpolation's noise can make it far too light.", "These masses can depend strongly on the U, and with the same U two codes differed by a quarter in one of our tests. Real carriers in such a crystal may hop as small polarons, which are left out.", "The remaining notes are on the crystal's structure and ground state.", "In our tests on oxides, the gap in r²SCAN with a U missed measured ones by 0.5 eV on average, and was about as often too wide as too narrow.", "r²SCAN+U can choose the wrong magnetic order, or give one to a crystal that really has none."], "caution": "Some of these results are doubtful; see the notes after them.", "values": {"electron_mass_mₑ": 1.4, "electron_masses_by_direction_mₑ": {"along b": 1.0, "along a": 1.2, "along c": 2.5}, "electron_density_of_states_mass_mₑ": 1.2, "effective_density_of_conduction_states_at_300_K_per_cm3": 3.4e+19, "distance_to_the_next_conduction_band_of_its_spin_eV": 0.07, "hole_mass_mₑ": 6.1, "hole_masses_by_direction_mₑ": {"along b": 2.2, "along a": "over 50", "along c": "over 50"}, "hole_density_of_states_mass_mₑ": 13, "effective_density_of_valence_states_at_300_K_per_cm3": 1.2e+21, "distance_to_the_next_valence_band_of_its_spin_eV": 0.0}, "structure": {"cell": {"a": 9.572, "b": 6.827, "c": 5.363}, "sites": [["Ag", "4c", 0.15, 0.25, 0.4983], ["Mn", "4a", 0, 0, 0], ["V", "4c", 0.3219, 0.25, 0.0198], ["O", "4c", 0.1383, 0.25, 0.0575], ["O", "4c", 0.3814, 0.25, 0.713], ["O", "8d", 0.1153, 0.552, 0.6757]], "relaxed_in": "r²SCAN+U (U = 1.7 eV on Mn and 1 eV on V)", "starting_structure": "a calculated one from the Materials Project"}, "ground_state": {"method": "r²SCAN+U", "program": "dft", "energy_above_hull_meV_per_atom": 11, "magnetic_order": "antiferromagnetic"}, "notes_on_the_results": {"notes": ["Holes: 2.17 mₑ along b, 51 along a and 87 along c, with a harmonic mean of 6.09. Their density-of-states mass, with all bands and valleys, is 13.4 mₑ. Two bands of one spin meet at the edge.", "The magnetic cell is twice as large as the crystal's primitive cell. That folds the bands, so the next band can be the same one, brought from another wavevector."], "on_the_method": {"known_error": "We have no test on magnets or on bands as narrow as its holes', whose masses depend strongly on the functional and the U, and whose real carriers often hop as small polarons."}}, "run_times": {"this_property": ["r²SCAN+U single point with band energies, 8 runs (56 atoms, 60 k-points, spin-polarised): from 86 s (bands at 1 k-point) to 8.7 min (bands at 160 k-points) on 16 vCPUs (AMD EPYC), summing to 48 min.", "BoltzTraP2, band interpolation and Boltzmann transport (56 atoms, 40 bands, 254 irreducible k-points): 8 s on 4 vCPUs (Intel Xeon).", "Together these used 13 vCPU-hours."]}}